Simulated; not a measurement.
{"formula": "LaCoGa2", "space_group": "Cmmm", "property": "altermagnetism and spin splitting", "method": {"name": "r²SCAN", "program": "dft", "known_error": "Its classing of a given order agreed with a second analysis for all 137 antiferromagnets in our tests, so it is as sure as the calculated order and structure."}, "notes": ["The remaining notes are on the crystal's structure and ground state.", "r²SCAN puts the magnetic metals Cr, Fe and Co too low in energy beside many of their compounds, so one that has been made can seem unstable, most of all where that element is among its competing phases.", "r²SCAN can give a metal moments that are too large, or that the real one lacks, and can choose the wrong order."], "caution": "The crystal's structure or ground state is in some doubt; see the notes after the results.", "values": {"is_altermagnet": false, "largest_spin_moment_within_a_sphere_μB": 1.39}, "structure": {"cell": {"a": 4.244, "b": 17.671, "c": 4.26}, "sites": [["La", "4i", 0, 0.3567, 0], ["Co", "4j", 0, 0.0696, 0.5], ["Ga", "2a", 0, 0, 0], ["Ga", "2c", 0.5, 0, 0.5], ["Ga", "4j", 0, 0.2074, 0.5]], "relaxed_in": "r²SCAN", "starting_structure": "a calculated one from the Alexandria database"}, "ground_state": {"method": "r²SCAN", "program": "dft", "energy_above_hull_meV_per_atom": 101, "magnetic_order": "antiferromagnetic"}, "notes_on_the_results": {"notes": ["In the calculated order, spins are opposed in all of the Co–Co pairs at 2.46 Å. The real crystal's pattern can be another.", "It isn't an altermagnet, since a translation takes one spin's atoms to the other's, which makes the two spins' bands the same at every k-point. None of the orders that were searched is one.", "The remaining notes are on the crystal's structure and ground state.", "In its magnetic order, a distortion strains the crystal by up to 0.4% and shifts atoms by up to 0.02 Å, which is averaged out in the structure that is given."]}}